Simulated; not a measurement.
{"formula": "BaTb2PdO5", "space_group": "P4/mbm", "property": "large polarons", "method": {"name": "r²SCAN, by Fröhlich's model and Feynman's solution of it, from the band masses, the Born charges and the vibrations at Γ", "program": "our DFT code", "known_error": "In our tests on six simple semiconductors and halides, the electrons' coupling lay within 20% of the value that follows from measurements in five (listed by Devreese, arXiv:cond-mat/0004497) and was half of it in CuCl (whose measured phonon we took from memory), and holes, edges of d or f bands and compounds of Pb, Bi or Po weren't tested; none of those tests used our PAW files with 4f in the core."}, "notes": ["With 4f held in the core, the band edges are those of the other electrons, and the real crystal may have a 4f level between them.", "Masses are in electron masses, at the polar phonons' energy from each band edge, and α is the Fröhlich coupling. The model leaves out short-range forces, which can trap a carrier whatever its α.", "Here k is in the reciprocal vectors of the cell that is given.", "The remaining notes are on the crystal's structure and ground state.", "Tb is calculated as trivalent, with its 4f electrons held in the core, so their moment and levels are left out. Its PAW file is pslibrary's, regenerated with an added f projector that was set by agreement with VASP.", "Tb's filled 4f level can really lie above the anions' bands, and narrow the gap greatly.", "The gap in r²SCAN is usually too narrow, unless a real 4f level lies inside it."], "values": {"electron_frohlich_coupling": null, "electron_polaron_binding_meV": null, "electron_polaron_mass_m_e": null, "hole_frohlich_coupling": 4.62, "hole_polaron_binding_meV": 247, "hole_polaron_mass_m_e": null, "mean_longitudinal_polar_phonon_meV": 50}, "structure": {"cell": {"a": 6.547, "c": 5.864}, "sites": [["Ba", "2a", 0, 0, 0], ["Tb", "4h", 0.1729, 0.6729, 0.5], ["Pd", "2d", 0, 0.5, 0], ["O", "2b", 0, 0, 0.5], ["O", "8k", 0.3592, 0.8592, 0.2577]], "relaxed_in": "r²SCAN", "starting_structure": "a measured one from the Crystallography Open Database"}, "ground_state": {"method": "r²SCAN", "program": "our DFT code", "energy_above_hull_meV_per_atom": 0, "magnetic_order_without_4f_moments": "none"}, "notes_on_the_results": {"notes": ["ε∞ is 5.12 and ε₀ is 22.7, and 1/ε∞ − 1/ε₀, as a mean over directions, is 0.151. The longitudinal polar modes that screen most lie between 24 and 87 meV. One mean stands for them only roughly.", "Electrons, at a point near k = (0.32, 0.24, 0.5): the conductivity mass is 3.2, and α uses ⟨√m⟩² = 3.7. Summed over the polar modes, α is 4.96, and with a mean phonon of 50 meV the length √(ħ/2mω) is 4.5 Å. The polaron is bound by 268 meV, and its mass is 24. With the band's anisotropy, the coupling adds to the polaron's mass, to first order, as α = 6.82 would in a round band. By direction and band, the masses run from about 1.6 to 38 or more, so one mass stands for them only roughly. The polaron's mass is unsure, since at so strong a coupling it rises steeply with any error in α, and the carrier may trap itself. None of these numbers for the electrons counts as a value, since in some directions their band turns back short of the energy at which its mass is fitted, so that the fitted masses jump from one direction to the next.", "Holes, at Z: the conductivity mass is 3.6, and α uses ⟨√m⟩² = 3.2, over 3 bands. Summed over the polar modes, α is 4.62, and with a mean phonon of 50 meV the length √(ħ/2mω) is 4.9 Å. The polaron is bound by 247 meV, and its mass is 12. The bands' mixing, which is left out, would make the polaron heavier. By direction and band, the masses run from about 1.6 to 11 or more, so one mass stands for them only roughly. So heavy a carrier, with so short a length, may really be a small polaron, which this model doesn't describe. The band is no ellipsoid, and by a rough estimate its warping could change the polaron's mass by over a fifth. So the polaron's mass counts as no value. Another valley at M, 0.06 eV further from the gap, is left out. By another interpolation of the bands, summed over the whole zone with any other valleys, the conductivity mass is about 3.2 instead.", "Each band within 0.12 eV of an edge is calculated out to 0.4 Å⁻¹ from it, and interpolated smoothly between the calculated directions. The conductivity mass is from the carriers' mean squared speed in those bands, by Boltzmann's weights. Their kT is set to two fifths of the phonons' energy, so that a parabolic band's current would be carried at that energy.", "For the coupling and the range of masses, a band is taken as a parabola in each direction, which understates α and the polaron's mass where it flattens further out. Where it doesn't reach the phonons' energy, the parabola is fitted where it comes nearest to that, and is rough. In the coupling, a split-off band counts by its Boltzmann factor at 300 K, or is left out if it's over 0.04 eV away and flat in some direction. A polaron's mass is the conductivity mass times the factor that Feynman's whole solution gives for the ellipsoid that best fits its band."]}, "run_times": {"this_property": ["Our DFT code, r²SCAN DFPT Γ-point phonons, permittivity and Born charges with their ground state (18 atoms, 54 k-points, 96-point k-mesh for the field's response in a reduced basis): 4.2 min on 16 vCPUs (AMD EPYC).", "Our DFT code, r²SCAN single point with band energies, 2 runs (18 atoms, 36 k-points): 9 s (bands at 49 k-points) and 19 s (bands at 196 k-points) on 16 vCPUs (AMD EPYC).", "Our DFT code, r²SCAN single point with band energies, 3 runs (18 atoms, 36 k-points): from 12 s (bands at 7 k-points) to 13 s (bands at 13 k-points) on 4 vCPUs (AMD EPYC), summing to 37 s.", "Together these used 78 vCPU-minutes."]}}